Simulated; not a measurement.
{"material": "amorphous SiO₂/largely crystalline HfO₂ with an oxide layer of 50% Ce and 50% Yb, at 3.6×10¹⁴ cations/cm²", "family": "thinner and thicker dipole layers between amorphous silica and largely crystalline hafnia", "design": {"dopant": "Ce", "codopant": "Yb", "share": 50, "cations": 4}, "added_cations_1e14_per_cm2": {"Ce": 1.81, "Yb": 1.81}, "method": "Learned potentials made this structure. NEP89 quenched the two films, and PET-MAD relaxed them, and then, with every mass set to 25 u, melted the middle of the stack at 5000 K, held it at 3200 K for 4.5 ps, cooled it to 1400 K in 9 ps and then to 100 K, and relaxed it. r²SCAN in VASP at 420 eV (PAW, Γ point, dipole correction) then relaxed it for up to 12 steps, towards 0.12 eV/Å. Atoms tagged 0 stayed where the potentials put them, and those tagged 2 moved as one body. A threshold shift is the vacuum step of a blank, which is the same stack with a layer of HfO₂, less this stack's. The learned potential is poor for open 4f shells, so it melted Lu in place of Yb, and only the DFT relaxation tells the two apart. There Yb is trivalent, with its 4f electrons held in the core, so their levels are left out of the gap. Our DFT code has no PAW file of Eu, Gd or Yb with 4f in the core, so VASP calculated these cells. The undoped ones are our DFT code's. The blank's layer has as many cations as this one. What HSE06 adds to the blank is taken from a blank with eight. No cell was tested for whether bonds still join the silica to the hafnia.", "check_against_measurements": "At this dose the method failed its check. With La, Al and Y, mean shifts from the blank were 0.165 V off, where predicting no shift gives 0.166, though the three came out in the measured order. From the stack with no layer, which wasn't the check's zero, they were 0.05 V off. The measured values were interpolated or scaled from other doses, and the other elements and quantities are unchecked at this one. No measured shift was compared for Ce. No measured shift was compared for Yb.", "limits": "There is no silicon channel, gate metal or fixed charge, and the layer was put at the interface by hand. The potentials have no explicit long-range electrostatics. PET-MAD's energies favour large dipoles more than r²SCAN's do, so it probably exaggerates differences between layers. The slab's free faces can set its gap. The melt's height is fixed by an assumed volume for each oxide, which the added thickness mostly repeats.", "note": "This is one small glass. Its step scatters from glass to glass by 0.6 to 1.2 V, depending on the layer, so only the mean of many is a prediction. A state's shares are of its weight inside VASP's PAW spheres, and another division would give other shares.", "zero_of_the_shifts": "The blank only adds HfO₂ to HfO₂, which should shift nothing, yet its vacuum step lies 0.21 ± 0.05 V from that of the stack with no layer, for an unknown cause. So the zero of these shifts is unsure by about that much, and those from the blank were mostly more negative than the measured ones.", "threshold_shift_of_all_cells_V": {"mean": -0.228, "standard_error": 0.074, "cells": 122, "mean_from_the_stack_with_no_layer": -0.015}, "r2SCAN": {"vacuum_step_hafnia_less_silica_eV": -2.506, "slab_gap_eV": 0.563, "highest_filled_state_shares": {"Si": 0.0, "O": 0.97, "Hf": 0.0, "Ce": 0.02, "Yb": 0.01}, "lowest_empty_state_shares": {"Si": 0.0, "O": 0.02, "Hf": 0.0, "Ce": 0.98, "Yb": 0.0}, "threshold_shift_V": 0.291, "largest_force_left_eV_per_angstrom": 0.203, "dopants": {"Ce": {"effective_coordination_number": 4.37, "oxygen_bond_angstrom": 2.235, "share_of_its_oxygens_on_Si": 0.67, "share_of_its_oxygens_on_Hf": 0.44}, "Yb": {"effective_coordination_number": 4.0, "oxygen_bond_angstrom": 2.119, "share_of_its_oxygens_on_Si": 0.89, "share_of_its_oxygens_on_Hf": 0.11}}, "Si_O_Si_bridges": 40, "oxygens_on_one_Si": 16, "O_O_bonds": 0}, "structure_from_the_learned_potentials": {"cell_angstrom": [10.5, 10.5, 28.0], "elements": "Si O Si Si Si O O Si O O Si O O O O O Si O Si O O O O Si O Si Si O O O O Si O O O Si Si Si O O O Si Si Si Si O Si O O O O O O Si O O Si O O O O O O O O O Si O O Si O O Hf Hf O O O O Hf O Hf O O O O O O O Hf O O O O Hf Hf O O O Hf Hf O O Hf Hf O O O Hf O O O O O O O Hf Hf O Hf O O O O O O O O Hf O Hf O Hf Hf O O Hf O Hf O Hf O Hf Hf O Ce Yb O Yb O Ce O O O O O", "tags": "00010100000110000111010101100011010000111011011010101100001101001110101121222121112211121121222212212221221122112221221111221112121121122122111111111111111", "positions_angstrom": [[4.517, 4.554, 6.199], [3.075, 4.313, 6.892], [4.161, 9.939, 6.216], [5.672, 0.943, 15.018], [8.043, 7.101, 6.282], [3.099, 3.169, 14.943], [4.951, 3.144, 5.543], [3.866, 0.668, 8.697], [1.1, 3.578, 8.559], [8.564, 9.489, 8.648], [5.426, 1.963, 6.56], [7.911, 2.359, 12.07], [9.426, 4.239, 12.945], [9.339, 2.092, 8.287], [1.422, 2.11, 6.452], [8.844, 5.83, 5.685], [1.598, 0.598, 7.032], [7.561, 8.486, 10.716], [3.982, 3.157, 13.625], [6.891, 0.481, 10.196], [9.036, 8.365, 6.344], [5.569, 3.836, 11.156], [6.899, 2.22, 7.125], [3.609, 6.11, 14.006], [2.257, 0.732, 8.511], [6.441, 5.144, 10.909], [8.081, 9.923, 10.122], [7.51, 6.721, 7.779], [4.508, 1.939, 7.914], [8.569, 0.456, 6.39], [3.283, 9.32, 15.181], [8.016, 7.444, 11.846], [5.689, 4.797, 7.306], [10.049, 0.77, 13.262], [2.621, 10.382, 5.997], [6.006, 6.187, 8.078], [9.541, 4.578, 6.401], [8.461, 1.982, 6.906], [3.418, 9.896, 12.513], [5.841, 6.01, 9.662], [7.872, 8.3, 13.269], [9.264, 9.726, 7.18], [0.156, 10.493, 11.934], [4.109, 9.188, 13.821], [1.624, 3.633, 7.006], [3.535, 2.141, 12.382], [9.122, 4.628, 14.473], [5.227, 0.574, 5.745], [6.777, 6.304, 12.097], [0.638, 4.596, 6.142], [9.432, 10.442, 10.88], [5.017, 7.252, 7.357], [1.465, 0.804, 11.353], [3.023, 0.74, 11.68], [9.304, 4.631, 8.034], [4.519, 5.859, 5.208], [5.155, 7.275, 5.731], [0.322, 10.137, 7.225], [4.104, 5.757, 15.523], [4.031, 0.743, 10.336], [6.736, 7.377, 5.347], [2.096, 6.423, 13.689], [4.384, 8.617, 5.31], [4.37, 9.854, 7.856], [7.257, 1.059, 15.285], [10.006, 3.302, 10.521], [8.807, 3.587, 11.588], [8.979, 3.137, 5.884], [5.452, 10.162, 13.978], [10.008, 3.449, 8.919], [10.251, 4.072, 15.439], [7.952, 4.619, 10.644], [3.656, 2.856, 21.272], [1.996, 6.468, 18.571], [8.9, 1.445, 20.786], [3.658, 1.484, 22.746], [1.909, 3.974, 20.97], [3.67, 2.648, 19.182], [0.158, 2.859, 21.267], [0.098, 2.314, 19.065], [5.286, 1.571, 18.454], [4.161, 4.74, 13.196], [5.405, 1.445, 20.786], [3.654, 6.744, 22.717], [3.796, 5.411, 18.408], [0.234, 7.885, 19.069], [5.349, 8.385, 17.359], [1.912, 9.231, 20.958], [5.285, 6.752, 18.584], [7.248, 8.747, 15.617], [7.157, 4.304, 22.79], [0.328, 5.284, 18.986], [3.653, 4.302, 22.792], [0.16, 8.114, 21.238], [5.405, 5.452, 22.356], [8.905, 3.971, 20.975], [6.897, 0.22, 18.565], [3.663, 9.54, 22.776], [8.91, 0.189, 22.364], [0.207, 8.884, 17.05], [5.405, 3.972, 20.98], [0.159, 4.304, 22.785], [7.16, 8.11, 21.242], [3.399, 4.167, 16.66], [0.156, 6.744, 22.71], [5.402, 6.699, 20.764], [5.288, 3.171, 17.09], [9.16, 6.482, 18.764], [5.414, 9.228, 20.961], [1.909, 6.704, 20.76], [1.901, 2.74, 17.232], [9.177, 10.225, 17.55], [7.154, 1.486, 22.747], [0.161, 9.542, 22.776], [0.159, 1.485, 22.737], [8.687, 1.394, 18.621], [3.661, 8.111, 21.24], [7.154, 6.744, 22.718], [7.198, 3.888, 16.956], [3.578, 7.899, 19.102], [8.842, 2.524, 17.053], [4.91, 0.653, 16.442], [8.901, 6.7, 20.76], [7.164, 9.541, 22.781], [7.088, 2.73, 19.039], [7.563, 4.348, 15.016], [1.553, 10.363, 17.5], [1.908, 5.452, 22.348], [8.98, 7.677, 17.211], [7.154, 2.858, 21.273], [10.296, 8.9, 15.127], [7.38, 9.024, 17.571], [8.906, 5.452, 22.351], [1.987, 7.854, 17.072], [7.219, 7.664, 19.129], [5.412, 0.19, 22.365], [1.913, 1.448, 20.784], [0.141, 3.867, 17.375], [8.909, 9.229, 20.959], [1.912, 0.19, 22.362], [8.76, 4.85, 17.781], [2.06, 1.42, 18.683], [3.487, 9.312, 17.181], [6.42, 5.792, 17.183], [6.909, 6.828, 14.795], [6.026, 1.851, 11.513], [4.524, 7.557, 13.66], [0.235, 7.323, 13.42], [9.471, 6.846, 11.786], [8.664, 10.189, 14.342], [5.353, 2.269, 14.028], [9.043, 6.271, 14.56], [3.775, 0.189, 18.674], [0.602, 9.056, 12.416], [1.682, 5.221, 16.945]]}, "structure_after_r2SCAN": {"cell_angstrom": [10.5, 10.5, 28.0], "elements": "Si O Si Si Si O O Si O O Si O O O O O Si O Si O O O O Si O Si Si O O O O Si O O O Si Si Si O O O Si Si Si Si O Si O O O O O O Si O O Si O O O O O O O O O Si O O Si O O Hf Hf O O O O Hf O Hf O O O O O O O Hf O O O O Hf Hf O O O Hf Hf O O Hf Hf O O O Hf O O O O O O O Hf Hf O Hf O O O O O O O O Hf O Hf O Hf Hf O O Hf O Hf O Hf O Hf Hf O Ce Yb O Yb O Ce O O O O O", "tags": "00010100000110000111010101100011010000111011011010101100001101001110101121222121112211121121222212212221221122112221221111221112121121122122111111111111111", "positions_angstrom": [[4.517, 4.554, 6.199], [3.075, 4.313, 6.892], [4.161, 9.939, 6.216], [5.528, 1.202, 14.875], [8.043, 7.101, 6.282], [2.945, 3.424, 14.816], [4.951, 3.144, 5.543], [3.866, 0.668, 8.697], [1.1, 3.578, 8.559], [8.564, 9.489, 8.648], [5.426, 1.963, 6.56], [7.8, 2.276, 12.028], [9.168, 4.293, 12.894], [9.339, 2.092, 8.287], [1.422, 2.11, 6.452], [8.844, 5.83, 5.685], [1.598, 0.598, 7.032], [7.331, 8.566, 10.634], [3.82, 3.391, 13.482], [6.766, 0.567, 10.052], [9.036, 8.365, 6.344], [5.418, 3.889, 11.229], [6.899, 2.22, 7.125], [3.455, 6.342, 13.893], [2.257, 0.732, 8.511], [6.318, 5.166, 10.91], [7.931, 9.974, 10.042], [7.51, 6.721, 7.779], [4.508, 1.939, 7.914], [8.569, 0.456, 6.39], [3.157, 9.542, 15.098], [7.836, 7.533, 11.755], [5.689, 4.797, 7.306], [10.041, 1.032, 13.144], [2.621, 10.382, 5.997], [6.006, 6.187, 8.078], [9.541, 4.578, 6.401], [8.461, 1.982, 6.906], [3.198, 10.05, 12.447], [5.77, 6.025, 9.653], [7.669, 8.424, 13.158], [9.264, 9.726, 7.18], [0.055, 10.665, 11.833], [3.964, 9.402, 13.728], [1.624, 3.633, 7.006], [3.323, 2.296, 12.319], [8.89, 4.798, 14.383], [5.227, 0.574, 5.745], [6.674, 6.345, 12.068], [0.638, 4.596, 6.142], [9.191, 10.495, 10.967], [5.017, 7.252, 7.357], [1.33, 0.925, 11.154], [2.868, 0.896, 11.596], [9.304, 4.631, 8.034], [4.519, 5.859, 5.208], [5.155, 7.275, 5.731], [0.322, 10.137, 7.225], [3.93, 5.974, 15.413], [3.974, 0.831, 10.338], [6.736, 7.377, 5.347], [1.948, 6.704, 13.606], [4.384, 8.617, 5.31], [4.37, 9.854, 7.856], [7.131, 1.257, 15.092], [9.914, 3.308, 10.527], [8.666, 3.547, 11.547], [8.979, 3.137, 5.884], [5.276, 10.438, 13.805], [10.008, 3.449, 8.919], [10.028, 4.279, 15.351], [7.789, 4.556, 10.609], [3.389, 3.15, 21.088], [1.741, 6.741, 18.399], [8.632, 1.739, 20.603], [3.391, 1.778, 22.562], [1.642, 4.268, 20.786], [3.396, 2.932, 19.011], [-0.11, 3.153, 21.083], [-0.16, 2.617, 18.909], [5.025, 1.856, 18.297], [3.962, 4.984, 13.056], [5.138, 1.739, 20.602], [3.387, 7.037, 22.533], [3.55, 5.725, 18.242], [-0.05, 8.174, 18.895], [5.105, 8.66, 17.209], [1.644, 9.524, 20.774], [5.038, 7.047, 18.42], [6.993, 9.038, 15.443], [6.89, 4.598, 22.606], [0.071, 5.602, 18.829], [3.386, 4.595, 22.608], [-0.108, 8.408, 21.054], [5.138, 5.746, 22.172], [8.638, 4.265, 20.791], [6.638, 0.532, 18.384], [3.395, 9.834, 22.592], [8.642, 0.483, 22.18], [-0.072, 9.172, 16.908], [5.137, 4.266, 20.796], [-0.108, 4.598, 22.601], [6.892, 8.404, 21.058], [3.163, 4.407, 16.532], [-0.111, 7.038, 22.526], [5.135, 6.993, 20.58], [5.047, 3.472, 16.981], [8.892, 6.789, 18.588], [5.147, 9.522, 20.777], [1.642, 6.997, 20.576], [1.647, 2.999, 17.073], [8.947, 10.456, 17.558], [6.887, 1.78, 22.564], [-0.106, 9.835, 22.592], [-0.109, 1.779, 22.553], [8.426, 1.664, 18.484], [3.394, 8.405, 21.056], [6.887, 7.038, 22.535], [6.96, 4.15, 16.898], [3.309, 8.2, 18.921], [8.559, 2.787, 16.93], [4.783, 0.95, 16.3], [8.634, 6.994, 20.577], [6.896, 9.835, 22.597], [6.828, 3.031, 18.895], [7.338, 4.588, 14.956], [1.288, 10.615, 17.369], [1.641, 5.746, 22.165], [8.689, 7.948, 17.009], [6.887, 3.152, 21.089], [9.989, 9.206, 14.99], [7.122, 9.34, 17.396], [8.639, 5.746, 22.167], [1.692, 8.122, 16.908], [6.969, 7.995, 18.96], [5.144, 0.484, 22.181], [1.645, 1.741, 20.601], [-0.091, 4.144, 17.275], [8.642, 9.523, 20.775], [1.645, 0.484, 22.178], [8.536, 5.13, 17.643], [1.796, 1.692, 18.515], [3.21, 9.543, 17.083], [6.21, 6.075, 17.085], [6.748, 7.081, 14.742], [5.869, 1.89, 11.44], [4.405, 7.781, 13.582], [0.059, 7.524, 13.35], [9.323, 7.008, 11.702], [8.474, 10.469, 13.975], [5.201, 2.53, 13.913], [8.862, 6.445, 14.422], [3.515, 0.492, 18.478], [0.47, 9.244, 12.374], [1.449, 5.472, 16.813]]}, "run_times": ["melt and quench of 2 cells with the learned potential PET-MAD, 64 runs (155 atoms): 1,972 to 4,486 s each on 4 vCPUs (AMD EPYC, Intel Xeon).", "r²SCAN relaxation in VASP, 128 runs (155 atoms): 1,279 to 12,850 s each on 16 vCPUs (AMD EPYC, Intel Xeon).", "HSE06 single point in VASP, 4 runs (155 atoms): 1,274 to 2,523 s each on 16 vCPUs (AMD EPYC, Intel Xeon)."]}